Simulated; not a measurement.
{"formula": "C17H13F4NO", "space_group": "P-1", "property": "band gap", "method": {"name": "HSE06, without phonons or spin–orbit coupling, but for the values that name the coupling", "program": "dft", "known_error": ""}, "notes": ["Coordinates of k are in the reciprocal axes of the conventional cell."], "values": {"band_gap_eV": 3.6, "gap_type": "direct", "valence_top_at": "zone-boundary point k = (0, 0, 0.5)", "conduction_bottom_at": "zone-boundary point k = (0, 0, 0.5)", "least_direct_gap_eV": 3.6, "band_gap_with_spin_orbit_eV": 3.6}, "structure": {"cell": {"a": 6.909, "b": 9.869, "c": 10.273, "alpha": 74.52, "beta": 87.88, "gamma": 78.48}, "sites": [["C", "2i", 0.0322, 0.0348, 0.307], ["C", "2i", 0.1374, 0.5271, 0.814], ["C", "2i", 0.1457, 0.5264, 0.6795], ["C", "2i", 0.1594, 0.3966, 0.9108], ["C", "2i", 0.1761, 0.4016, 0.6379], ["C", "2i", 0.1886, 0.2681, 0.8731], ["C", "2i", 0.1973, 0.2722, 0.736], ["C", "2i", 0.2147, 0.0234, 0.2202], ["C", "2i", 0.2104, 0.1299, 0.9755], ["C", "2i", 0.2587, 0.8827, 0.182], ["C", "2i", 0.2862, 0.7527, 0.2803], ["C", "2i", 0.2774, 0.8838, 0.0456], ["C", "2i", 0.3287, 0.6237, 0.2446], ["C", "2i", 0.3184, 0.7538, 0.0103], ["C", "2i", 0.3432, 0.6245, 0.1092], ["C", "2i", 0.3871, 0.1653, 0.3447], ["C", "2i", 0.4018, 0.0393, 0.2864], ["H", "2i", -0.0032, 0.139, 0.329], ["H", "2i", 0.0918, 0.9788, 0.7476], ["H", "2i", 0.0559, 0.9517, 0.4025], ["H", "2i", 0.1132, 0.6277, 0.8415], ["H", "2i", 0.1551, 0.3938, 0.0167], ["H", "2i", 0.1807, 0.4063, 0.5314], ["H", "2i", 0.2189, 0.1729, 0.7067], ["H", "2i", 0.2752, 0.7509, 0.3862], ["H", "2i", 0.3511, 0.523, 0.3224], ["H", "2i", 0.3313, 0.7568, 0.904], ["H", "2i", 0.3761, 0.5241, 0.081], ["H", "2i", 0.4488, 0.9437, 0.3694], ["H", "2i", 0.5202, 0.0428, 0.2125], ["O", "2i", 0.1686, 0.1448, 0.1005], ["N", "2i", 0.2605, 0.0107, 0.9431], ["F", "2i", 0.1223, 0.6533, 0.5845], ["F", "2i", 0.2825, 0.1519, 0.4602], ["F", "2i", 0.3036, 0.292, 0.2607], ["F", "2i", 0.4307, 0.8208, 0.6225]], "relaxed_in": "r²SCAN+rVV10", "starting_structure": "a measured one from the Crystallography Open Database"}, "ground_state": {"method": "r²SCAN+rVV10", "program": "dft", "energy_above_hull_meV_per_atom": 253, "band_gap_eV": 2.9, "magnetic_order": "none"}, "notes_on_the_results": {"notes": ["The valence bands are as high at the zone-boundary point k = (0, 0.5, 0), to within 0.01 eV.", "The conduction bands are as low at a point near k = (0.17, −0.12, 0.25), to within 0.01 eV.", "Spin–orbit coupling doesn't change the gap in r²SCAN on this structure, and so is taken not to change HSE06's.", "The remaining notes are on the crystal's structure and ground state.", "Its volume ends 9% smaller than in the measured structure from which it began. The calculation leaves out thermal and zero-point expansion."]}, "run_times": {"this_property": ["HSE06 single point with band energies (72 atoms, 18 k-points, bands at 7 k-points): 47 s on 32 vCPUs (Intel Xeon).", "r²SCAN single point, 2 runs (72 atoms): 14 s (18 k-points) and 15 s (72 k-points) on 16 vCPUs.", "r²SCAN single point with band energies, 2 runs (72 atoms, 18 k-points): 16 s (bands at 78 k-points) and 29 s (bands at 31 k-points) on 16 vCPUs.", "r²SCAN+SOC single point with band energies (72 atoms, 18 k-points, with a search for the band edges over many further k-points): 64 s on 16 vCPUs (Intel Xeon).", "Together these used 62 vCPU-minutes.", "Of these, the runs added for a study of the band edges with spin–orbit coupling (methods run: r²SCAN, r²SCAN+SOC) used 37 vCPU-minutes.", "A calculation may also rest on runs that weren't added for it."]}}